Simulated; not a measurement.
{"material": "amorphous Ge₀.₈Si₀.₂O₁.₂₂N₀.₅₂ on monolayer MoS₂", "family": "amorphous insulators on monolayer channels", "design": {"channel": "MoS2", "host": "Ge", "guest": "Si", "share": 0.2, "nitrogen": 0.3}, "what": "one cell of amorphous Ge₀.₈Si₀.₂O₁.₂₂N₀.₅₂", "formula": "Ge36N24O54Si9", "method": "Quenched from the melt with the learned potential PET-MAD, which also gave the vibrations, and relaxed with its cell in r²SCAN (our DFT code). The gap with vibrations is from one snapshot, so its difference from the gap at rest is noisy. A gap is at Γ. It passes over one filled level for every 20 anions, and up to as many empty ones that are spread over fewer than ten atoms. The optical permittivity is from r²SCAN in VASP.", "check_against_measurements": {"summary": "This method failed its check, against 20 barriers for holes by photoemission on MoS₂ and WS₂ of one or more layers. A change of insulator was 1.31 eV off (root mean square), where 0.5 was allowed and predicting no change gives 1.28. The values were 1.0 eV off, and the worst, one each of TiO₂ and ZnO, 2.5 eV. Three changes of channel on silica were 0.95 eV off, against 0.57. Six conduction edges by internal photoemission were from 0.4 eV too low to 1.4 eV too high. These figures are from before hydrogen was tethered to the anions in the melt. The channel's gap, which the barrier for electrons subtracts, is unchecked, as are the density, the permittivity and the bonds.", "properties": {}}, "caveats": ["By our own rule, a cell is partly crystallised if its cations' strongest Bragg peak is over half a perfect crystal's. Glassy ones have 0.15 to 0.4 of it, and some lie between.", "The hybrid's gaps of these glasses can miss those of real films by about 2 eV either way. Silica's is 9.9 eV against a measured 8.9 (Afanas'ev and Stesmans, 2000)."], "quench_ps": 15.6, "partly_crystallised": false, "density_g_cm3": 3.838, "optical_permittivity_zz": 3.116, "gap_ev": {"r2scan": 2.691, "hse06": 3.785, "dielectric_dependent_pbe0": 5.221, "dielectric_dependent_pbe0_with_vibrations": 5.01}, "cations": {"Ge": {"anions_around": 4.028, "median_bond_angstrom": 1.791}, "Si": {"anions_around": 4.0, "median_bond_angstrom": 1.641}}, "largest_force_left_ev_angstrom": 0.037, "structure_from_learned_potential": {"lattice_angstrom": [[12.111, 0.0, 0.0], [0.0, 12.111, 0.0], [0.0, 0.0, 12.111]], "sites_fractional": [["Ge", 0.1562, 0.3761, 0.4334], ["O", 0.5274, 0.8191, 0.3381], ["O", 0.7754, 0.08, 0.5092], ["N", 0.8324, 0.6181, 0.8332], ["Ge", 0.3663, 0.4848, 0.0106], ["Ge", 0.2267, 0.6234, 0.1987], ["O", 0.1125, 0.318, 0.8084], ["Si", 0.7469, 0.9493, 0.8539], ["Ge", 0.6869, 0.6614, 0.5747], ["Ge", 0.598, 0.1216, 0.0383], ["Si", 0.377, 0.9886, 0.9898], ["O", 0.8933, 0.5378, 0.5943], ["O", 0.3551, 0.1965, 0.4469], ["O", 0.9233, 0.3002, 0.214], ["O", 0.8977, 0.5083, 0.131], ["Ge", 0.4392, 0.4201, 0.6713], ["Ge", 0.4638, 0.3159, 0.1732], ["N", 0.2755, 0.4938, 0.1368], ["Ge", 0.4041, 0.3334, 0.4289], ["Ge", 0.8758, 0.9885, 0.4486], ["N", 0.8247, 0.8326, 0.8645], ["Si", 0.0052, 0.014, 0.2087], ["O", 0.7331, 0.3645, 0.1797], ["N", 0.1428, 0.778, 0.4619], ["N", 0.9866, 0.0451, 0.0692], ["O", 0.445, 0.5605, 0.7071], ["O", 0.2691, 0.4418, 0.9134], ["O", 0.5655, 0.5045, 0.9018], ["O", 0.1918, 0.0128, 0.4789], ["N", 0.6783, 0.5492, 0.678], ["O", 0.9898, 0.1762, 0.7006], ["N", 0.8931, 0.3062, 0.4998], ["N", 0.1559, 0.9149, 0.6809], ["Ge", 0.1245, 0.6344, 0.4141], ["O", 0.5735, 0.2132, 0.1679], ["O", 0.0394, 0.72, 0.8079], ["O", 0.769, 0.6479, 0.4605], ["N", 0.5997, 0.7186, 0.8342], ["O", 0.1141, 0.1141, 0.8774], ["Ge", 0.8725, 0.1233, 0.0077], ["Ge", 0.1042, 0.9072, 0.5425], ["N", 0.8424, 0.4843, 0.3428], ["N", 0.4772, 0.3867, 0.0423], ["Si", 0.5748, 0.98, 0.6729], ["Ge", 0.9493, 0.6416, 0.1617], ["Ge", 0.5986, 0.7488, 0.2352], ["O", 0.7709, 0.8767, 0.4177], ["Ge", 0.5287, 0.8447, 0.868], ["Ge", 0.9979, 0.2092, 0.5572], ["Si", 0.0353, 0.2098, 0.8236], ["O", 0.5029, 0.7044, 0.1399], ["O", 0.5613, 0.2001, 0.926], ["O", 0.7315, 0.2076, 0.3285], ["N", 0.0679, 0.5012, 0.4601], ["O", 0.4905, 0.8986, 0.7392], ["Ge", 0.1147, 0.0218, 0.987], ["O", 0.2828, 0.1268, 0.663], ["O", 0.7003, 0.8415, 0.1883], ["Ge", 0.2214, 0.358, 0.1732], ["Ge", 0.5669, 0.5807, 0.7823], ["O", 0.3881, 0.6198, 0.9653], ["N", 0.2619, 0.6452, 0.3446], ["O", 0.871, 0.3905, 0.7579], ["O", 0.3614, 0.0313, 0.8658], ["Ge", 0.3937, 0.7344, 0.0503], ["Ge", 0.2418, 0.1429, 0.5255], ["O", 0.2913, 0.4238, 0.4251], ["Ge", 0.8143, 0.8521, 0.2822], ["Ge", 0.5705, 0.3553, 0.912], ["N", 0.4173, 0.8526, 0.9661], ["O", 0.487, 0.3569, 0.3111], ["N", 0.1379, 0.2578, 0.5256], ["O", 0.7163, 0.3535, 0.9363], ["Si", 0.709, 0.2339, 0.2014], ["O", 0.4761, 0.0448, 0.0645], ["Si", 0.8521, 0.4156, 0.2173], ["O", 0.4799, 0.3892, 0.5368], ["Ge", 0.2791, 0.7926, 0.3939], ["Ge", 0.9166, 0.4559, 0.4766], ["N", 0.7451, 0.1405, 0.0959], ["O", 0.2974, 0.3891, 0.6815], ["O", 0.8135, 0.0505, 0.8993], ["O", 0.3711, 0.8243, 0.4988], ["O", 0.6618, 0.6224, 0.2741], ["Ge", 0.8071, 0.2933, 0.8428], ["O", 0.1162, 0.2823, 0.0989], ["Ge", 0.9248, 0.7192, 0.8987], ["Ge", 0.7665, 0.218, 0.4712], ["O", 0.3302, 0.2615, 0.1787], ["Ge", 0.2527, 0.343, 0.8115], ["N", 0.5224, 0.1113, 0.6927], ["Ge", 0.8234, 0.519, 0.7208], ["O", 0.5545, 0.6982, 0.5356], ["O", 0.7526, 0.7669, 0.6474], ["N", 0.2583, 0.7454, 0.1159], ["O", 0.347, 0.2403, 0.847], ["Ge", 0.0985, 0.8494, 0.7888], ["O", 0.0579, 0.1292, 0.2557], ["O", 0.9658, 0.7109, 0.0373], ["Ge", 0.6123, 0.2331, 0.6828], ["O", 0.5706, 0.9416, 0.5445], ["O", 0.3003, 0.8933, 0.2905], ["O", 0.9819, 0.097, 0.4708], ["N", 0.1296, 0.3432, 0.2913], ["Si", 0.7817, 0.6141, 0.335], ["N", 0.8969, 0.9772, 0.287], ["O", 0.6523, 0.2651, 0.545], ["N", 0.9249, 0.2333, 0.915], ["Ge", 0.7426, 0.7331, 0.788], ["O", 0.7377, 0.2067, 0.7499], ["O", 0.094, 0.8913, 0.925], ["Ge", 0.5144, 0.8254, 0.4813], ["O", 0.6308, 0.938, 0.9264], ["O", 0.0796, 0.6236, 0.2309], ["O", 0.9607, 0.8965, 0.5275], ["Ge", 0.3875, 0.1288, 0.7622], ["O", 0.6982, 0.968, 0.7288], ["Si", 0.0499, 0.2558, 0.2159], ["Ge", 0.2264, 0.887, 0.1663], ["N", 0.539, 0.3429, 0.7554], ["O", 0.0889, 0.9076, 0.2042], ["N", 0.2505, 0.993, 0.0596], ["N", 0.8703, 0.7071, 0.2702]]}, "structure_after_r2scan": {"lattice_angstrom": [[12.158, -0.02, -0.015], [-0.02, 12.099, -0.037], [-0.015, -0.037, 11.962]], "sites_fractional": [["Ge", 0.1564, 0.3763, 0.435], ["O", 0.527, 0.8138, 0.3372], ["O", 0.7755, 0.0806, 0.5108], ["N", 0.8336, 0.6196, 0.8361], ["Ge", 0.3676, 0.4855, 0.0086], ["Ge", 0.2271, 0.6216, 0.199], ["O", 0.1127, 0.3202, 0.8061], ["Si", 0.7508, 0.9517, 0.8549], ["Ge", 0.6867, 0.6623, 0.5759], ["Ge", 0.599, 0.1168, 0.0336], ["Si", 0.3747, 0.99, 0.9904], ["O", 0.8917, 0.5393, 0.5941], ["O", 0.3531, 0.1981, 0.4436], ["O", 0.9253, 0.2985, 0.2134], ["O", 0.8998, 0.5058, 0.1292], ["Ge", 0.4404, 0.4218, 0.671], ["Ge", 0.4635, 0.3132, 0.1712], ["N", 0.2757, 0.4926, 0.1352], ["Ge", 0.4028, 0.335, 0.4282], ["Ge", 0.8728, 0.9864, 0.4493], ["N", 0.825, 0.8336, 0.8699], ["Si", 0.0043, 0.0134, 0.2109], ["O", 0.7349, 0.3625, 0.1767], ["N", 0.1449, 0.7776, 0.4649], ["N", 0.987, 0.0467, 0.0709], ["O", 0.4445, 0.5623, 0.7088], ["O", 0.2709, 0.4427, 0.9095], ["O", 0.5643, 0.506, 0.9044], ["O", 0.1921, 0.0125, 0.4747], ["N", 0.6781, 0.5518, 0.6812], ["O", 0.987, 0.1772, 0.7033], ["N", 0.8944, 0.3049, 0.4996], ["N", 0.1467, 0.927, 0.6804], ["Ge", 0.1257, 0.634, 0.417], ["O", 0.5737, 0.2126, 0.1657], ["O", 0.0397, 0.7203, 0.8067], ["O", 0.7658, 0.6477, 0.4595], ["N", 0.6013, 0.7218, 0.8395], ["O", 0.115, 0.1188, 0.8799], ["Ge", 0.8739, 0.125, 0.0089], ["Ge", 0.101, 0.9093, 0.539], ["N", 0.8427, 0.4823, 0.3425], ["N", 0.4762, 0.386, 0.041], ["Si", 0.5761, 0.9809, 0.6732], ["Ge", 0.9504, 0.6393, 0.1629], ["Ge", 0.598, 0.743, 0.2331], ["O", 0.7664, 0.8765, 0.4169], ["Ge", 0.5315, 0.8488, 0.8723], ["Ge", 0.9978, 0.2083, 0.5589], ["Si", 0.0349, 0.2129, 0.8262], ["O", 0.4993, 0.6977, 0.1396], ["O", 0.5634, 0.2001, 0.9239], ["O", 0.7315, 0.2073, 0.3275], ["N", 0.0679, 0.5005, 0.462], ["O", 0.4933, 0.8993, 0.7411], ["Ge", 0.1137, 0.0234, 0.9875], ["O", 0.2838, 0.1265, 0.6612], ["O", 0.6984, 0.8366, 0.1852], ["Ge", 0.2219, 0.3562, 0.1708], ["Ge", 0.566, 0.5841, 0.7855], ["O", 0.3863, 0.6207, 0.9614], ["N", 0.2624, 0.6443, 0.3461], ["O", 0.8714, 0.3918, 0.7576], ["O", 0.3608, 0.0302, 0.8643], ["Ge", 0.3915, 0.7345, 0.0497], ["Ge", 0.241, 0.1429, 0.5228], ["O", 0.2908, 0.4254, 0.4272], ["Ge", 0.812, 0.8499, 0.281], ["Ge", 0.5704, 0.3562, 0.9125], ["N", 0.419, 0.8547, 0.9693], ["O", 0.4854, 0.3581, 0.3095], ["N", 0.1372, 0.2567, 0.526], ["O", 0.7161, 0.3563, 0.9359], ["Si", 0.708, 0.2326, 0.1992], ["O", 0.4738, 0.0479, 0.0645], ["Si", 0.8536, 0.413, 0.2156], ["O", 0.4817, 0.3921, 0.5348], ["Ge", 0.2804, 0.7917, 0.3956], ["Ge", 0.9171, 0.455, 0.4769], ["N", 0.7445, 0.1394, 0.093], ["O", 0.2993, 0.3875, 0.6777], ["O", 0.8228, 0.0518, 0.8944], ["O", 0.3728, 0.8251, 0.5013], ["O", 0.6619, 0.6172, 0.2702], ["Ge", 0.8076, 0.2948, 0.8436], ["O", 0.1171, 0.2777, 0.0971], ["Ge", 0.9269, 0.7211, 0.9004], ["Ge", 0.7671, 0.2185, 0.4714], ["O", 0.3299, 0.2592, 0.1753], ["Ge", 0.2531, 0.3416, 0.8083], ["N", 0.5232, 0.1117, 0.6925], ["Ge", 0.8229, 0.5201, 0.7224], ["O", 0.5538, 0.6998, 0.5409], ["O", 0.7546, 0.767, 0.6499], ["N", 0.2562, 0.7442, 0.1151], ["O", 0.3471, 0.2404, 0.8474], ["Ge", 0.094, 0.8518, 0.7853], ["O", 0.0572, 0.1284, 0.2599], ["O", 0.9725, 0.7101, 0.0388], ["Ge", 0.6126, 0.234, 0.6829], ["O", 0.5714, 0.9424, 0.5433], ["O", 0.3011, 0.8924, 0.2913], ["O", 0.9826, 0.0916, 0.4767], ["N", 0.1317, 0.3423, 0.2907], ["Si", 0.7806, 0.611, 0.3336], ["N", 0.8943, 0.9757, 0.2865], ["O", 0.6526, 0.2665, 0.544], ["N", 0.9252, 0.2375, 0.9181], ["Ge", 0.7432, 0.7335, 0.792], ["O", 0.7384, 0.2075, 0.7491], ["O", 0.0876, 0.8939, 0.9239], ["Ge", 0.515, 0.8249, 0.4817], ["O", 0.6343, 0.9469, 0.9304], ["O", 0.0804, 0.6194, 0.2319], ["O", 0.9586, 0.8905, 0.5216], ["Ge", 0.3883, 0.1289, 0.7614], ["O", 0.699, 0.9679, 0.7296], ["Si", 0.0514, 0.254, 0.216], ["Ge", 0.2244, 0.886, 0.1673], ["N", 0.5389, 0.344, 0.7553], ["O", 0.0877, 0.9072, 0.2063], ["N", 0.2485, 0.9916, 0.0595], ["N", 0.869, 0.705, 0.2698]]}, "run_times": ["r²SCAN and HSE06 on the channel in our DFT code, 2 runs (3 to 12 atoms): 8 to 30 s each on 16 vCPUs (AMD EPYC, Intel Xeon).", "melt, quench and vibrations of the glass with PET-MAD, 6 runs (123 atoms): 2,775 to 3,257 s each on 4 vCPUs (AMD EPYC).", "r²SCAN relaxation of the glass in our DFT code, 6 runs (123 atoms): 227 to 392 s each on 16 vCPUs (AMD EPYC).", "levels of the glass in our DFT code, once with HSE06 and twice with dielectric-dependent PBE0, 6 runs (123 atoms): 501 to 865 s each on 16 vCPUs (AMD EPYC).", "melt and quench of the film with PET-MAD, 16 runs (143 atoms): 846 to 2,994 s each on 4 vCPUs (AMD EPYC, Intel Xeon).", "relaxation of the sheet on the film with PET-MAD and D3, 16 runs (179 atoms): 497 to 1,065 s each on 4 vCPUs (AMD EPYC).", "r²SCAN+rVV10 relaxation of the stack in our DFT code, 16 runs (179 atoms): 98 to 431 s each on 16 vCPUs (AMD EPYC, Intel Xeon)."]}